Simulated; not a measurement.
{"formula": "Pt3In4", "space_group": "R-3m", "property": "relaxed structure and formation energy", "method": {"name": "r²SCAN", "program": "our DFT code", "known_error": "On alloys and other crystals with few anions or none in our tests, it missed measured formation enthalpies by 0.05 eV per atom and volumes by 1.5% on average. Its competing phases and elements may have used any of our builds. Put on one zero, their energies agreed within 0.13 meV per atom in nine of ten, but about one magnetic run in fifty ended in another state."}, "notes": ["A learned potential took the relaxation's first steps, and DFT finished it. No distortion of lower symmetry was looked for, except any that an order of spins or orbitals brings, so the crystal may be unstable against one.", "The values with spin–orbit coupling rest on a further run, with no atom moved. All the others leave it out. In our tests on six compounds, our DFT code and VASP differed by 0.01 eV per atom on average in the coupling's effect on the formation energy.", "The hull is built from a list of measured and predicted phases of these elements, in the same method. Most of those were relaxed by a learned potential and then loosely by DFT, which in a few left the potential's cell as it was.", "In our tests the cohesive energies of 22 transition metals missed by 0.4 eV per atom on average, and a compound carries its elements' errors in proportion.", "The states at the Fermi level are averaged over about 0.1 eV.", "A label such as Pt1 counts that element's sites, in the structure's order.", "The formation energy is relative to fcc Pt and tetragonal In.", "Our list of phases has no other structure of this formula, so none was compared."], "structure": {"cell": {"a": 4.209, "c": 28.857}, "sites": [["Pt", "3a", 0, 0, 0], ["Pt", "6c", 0, 0, 0.096], ["In", "6c", 0, 0, 0.1969], ["In", "6c", 0, 0, 0.3803]], "relaxed_in": "r²SCAN", "before_relaxation": {"source": "a calculated one from the Alexandria database", "space_group": "R-3m", "cell": {"a": 4.268, "c": 28.926}, "sites": [["Pt", "3a", 0, 0, 0], ["Pt", "6c", 0, 0, 0.0961], ["In", "6c", 0, 0, 0.1972], ["In", "6c", 0, 0, 0.3804]]}}, "values": {"formation_energy_eV_per_atom": -0.556, "energy_above_hull_meV_per_atom": 62, "cohesive_energy_eV_per_atom": 4.36, "band_gap_eV": 0.0, "states_at_fermi_level_per_eV_per_atom": 0.48, "unenhanced_sommerfeld_coefficient_mJ_per_K2_per_mol_of_atoms": 1.12, "density_g_per_cm3": 11.75, "volume_Å3_per_atom": 21.08, "magnetic_order": "none", "formation_energy_with_spin_orbit_eV_per_atom": -0.528, "band_gap_with_spin_orbit_eV": 0.0, "states_at_fermi_level_with_spin_orbit_per_eV_per_atom": 0.47, "dimensions_of_bonding": 3, "is_polar": false, "nearest_neighbours_Å": {"Pt–In": 2.69, "Pt–Pt": 2.77}, "neighbours": {"Pt1": "2 Pt at 2.77 Å and 6 In at 2.78 Å", "Pt2": "7 In (3 at 2.69, 3 at 2.81 and 1 at 2.91 Å) and 1 Pt at 2.77 Å", "In1": "4 Pt (3 at 2.69 and 1 at 2.91 Å) and 3 In at 2.99 Å", "In2": "6 Pt (3 at 2.78 and 3 at 2.81 Å)"}, "lowest_mixture_of_other_formulas": [{"formula": "PtIn", "space_group": "P6_3/mmc", "share_of_atoms": 0.571, "formation_energy_eV_per_atom": -0.626, "structure_is_from": "OQMD"}, {"formula": "PtIn2", "space_group": "Fm-3m", "share_of_atoms": 0.429, "formation_energy_eV_per_atom": -0.608, "structure_is_from": "the Materials Project"}], "energy_above_that_mixture_meV_per_atom": 62}, "notes_on_the_results": {"notes": ["The relaxed crystal is itself among the listed phases, one from Alexandria.", "No lower state came from starting with parallel spins."]}, "run_times": {"relaxation_and_ground_state": ["The learned potential PET-MAD, first guess at the structure, which DFT may not use (7 atoms): 14 s on 4 vCPUs (AMD EPYC).", "Our DFT code, r²SCAN single point, 5 runs (7 atoms): from 13 s (81 k-points, spin-polarised) to 20 s (722 k-points) on 4 vCPUs (Intel Xeon), summing to 79 s.", "Our DFT code, r²SCAN relaxation, 2 runs (7 atoms): 13 s (338 k-points, 6 steps) and 14 s (722 k-points, 5 steps) on 16 vCPUs (Intel Xeon).", "Our DFT code, r²SCAN single point with band energies (7 atoms, 392 k-points, bands at 180 k-points): 12 s on 16 vCPUs (Intel Xeon).", "Our DFT code, r²SCAN single point with density of states (7 atoms, 121 k-points, 968-point k-mesh for the density of states): 17 s on 4 vCPUs (Intel Xeon).", "Our DFT code, r²SCAN+SOC single point with density of states (7 atoms, 121 k-points, 968-point k-mesh for the density of states): 21 s on 16 vCPUs (Intel Xeon).", "Together these used 23 vCPU-minutes."]}}